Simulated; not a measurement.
{"fragment": "SiBrCH3", "formula": "SiCH3Br", "face": "tetragonal MoSi₂(112)", "about": "Part of a network of reactions for the thermal atomic layer deposition of MoSi2 on itself. The slab was cut from the crystal at rev-vdW-DF2's lattice (a = 3.215, c = 7.867 Å), and is 8.3 Å thick, with its lowest 57% of atoms held and Si outermost. In rev-vdW-DF2 it had the lowest surface energy of 19 endings of 9 low-index faces that aren't polar, each in its smallest cell, at chemical potentials midway between those of the film's equilibria with its two neighbouring solids. In rev-vdW-DF2's tests of this slab with Cl, CO and an adatom, a finer k-mesh than the energies' moved an energy of adsorption by up to 0.02 eV (1.8%), a wider cell (where the site was the same) by 0.03 eV (2.3%), and more held layers by 0.09 eV (7.4%), where the percentages are of those energies' mean size. Its outer atoms shift off their symmetric places, in patterns that lie within 0.02 eV a cell of one another. The film is taken to be this form of the crystal, though it may grow in another, or be amorphous.", "method": "Plane-wave PAW DFT. rev-vdW-DF2 made the structures and vibrations, from starts that learned potentials proposed, and r²SCAN+rVV10, optB88-vdW and RPBE are single points on those structures. optB88-vdW is close kin to rev-vdW-DF2, so their agreement shows little, and RPBE has no dispersion, so it binds large fragments too weakly. A star marks what is adsorbed. Each fragment is alone in its cell on a clean face, where a film that grows is crowded and rough. Energies are electronic, with no zero-point energy unless they say so. The slab is Mo24Si60, with its lowest 48 atoms held, in a cell of 1.24 nm² by 25 Å, with a dipole correction. Its k-mesh is 2×2 shifted for structures and 3×3 for energies, which are extrapolated from a Gaussian smearing of 0.2 eV. Each energy had a search for lower electronic states. rev-vdW-DF2's also tested for a magnet, and the other methods have spin only where it found one. Free molecules and solids were relaxed in rev-vdW-DF2 too, in cells and meshes of their own, and each method has one cutoff for them and the slab. Atoms count as bonded within 1.22 times the sum of their covalent radii plus 0.1 Å, and hollows of different stacking aren't told apart. Wavenumbers are with the slab held still, so by the reduced mass the stretch of a bond to one of its atoms is too low, by up to about half where that atom is much the lighter.", "search": "The learned potential PET-MAD relaxed 112 starts, which were made by docking it at random sites. It then tried 64 changes to the lowest. Another learned potential relaxed 144 more starts. DFT relaxed 5 of the proposed structures.", "known_errors": ["Against 9 binding energies of H, O and small molecules on Ru, Rh and Ir, derived from measurements, the mean absolute error was 0.33 eV (29% of the mean size) in rev-vdW-DF2, 0.49 (43%) in r²SCAN+rVV10, 0.33 (29%) in optB88-vdW and 0.29 (25%) in RPBE. In rev-vdW-DF2, all of them were too strong. RPBE's error is mostly that of NH₃ and two alkanes, which it binds too weakly or not at all. In rev-vdW-DF2, 7 differences between them of over 0.2 eV (0.61 on average) were 25% off, and 100% had the right sign. So rev-vdW-DF2 missed our pass mark (0.2 eV and 25%, with differences under 50% off and 85% right in sign). Trends between faces are barely tested. No measured case had a halogen, a precursor or a large ligand, or was on Mo or a compound.", "A random 75 early fragments were searched again, about three times as hard and from another seed. In rev-vdW-DF2 that found a state over 0.1 eV lower (3% of a mean formation energy) in 6 of them, by at most 0.8 eV. The larger ones among them had had about 50 to 65 starts on PET-MAD, where later ones have 112."], "first_starts_that_became_something_else_on_PET-MAD": {"SiCH3* + Br*": 11}, "formation_energy_eV": {"reaction": "CH4(g) + SiH4(g) + HBr(g) → SiBrCH3* + 3 H2(g)", "rev-vdW-DF2": -1.42, "r²SCAN+rVV10": -1.48, "optB88-vdW": -1.42, "RPBE": -0.55, "range": "0.93 eV, 76% of their mean size (0.06 eV without RPBE)", "signs": "agree"}, "in_rev-vdW-DF2": {"bonded": "Si to 1 Mo and 1 Si", "bonds_to_the_slab_Å": {"Si5–Si(s)": [2.28], "Si5–Mo(s)": [2.57]}, "own_bonds_Å": {"C1–H2": 1.1, "C1–H3": 1.1, "C1–H4": 1.1, "C1–Si5": 1.88, "Si5–Br6": 2.29}, "bader_charge_e": 0.05, "bader_charges_e": {"C1": -0.72, "H2": 0.03, "H3": 0.02, "H4": 0.03, "Si5": 1.35, "Br6": -0.66}, "work_function_eV": {"clean": 4.58, "with_it": 4.63}, "d_band_centre_of_the_bonded_atoms_when_clean_eV": -0.28, "largest_move_of_a_slab_atom_Å": 0.24, "wavenumbers_cm-1": "30 47 88 114 163 193 218 265 387 685 756 775 1223 1387 1397 2929 3004 3026", "poses_and_their_eV_above_it_on_the_structures_mesh": [["Si to 1 Mo and 1 Si", 0.0], ["Si to 1 Mo and 1 Si", 0.04], ["Si to 2 Si", 0.08], ["Si to 2 Si", 0.17]], "structure_Å": "C1 0.00 0.00 2.57; H2 -0.30 -0.57 3.47; H3 -0.90 0.37 2.06; H4 0.61 0.86 2.89; Si5 0.99 -1.09 1.41; Br6 2.65 -1.99 2.71; Mo(s) 1.43 -0.75 -1.11; Si(s) -0.09 -2.66 0.15"}, "run_times": ["a search for a fragment's poses with the learned potential PET-MAD (90 atoms): 562 s on 16 vCPUs (AMD EPYC).", "relaxations with a learned potential, and not DFT (90 atoms): 23 s on one shared H100.", "rev-vdW-DF2 relaxation of a slab, 6 runs (84 to 90 atoms): 23 to 184 s each on 16 vCPUs (AMD EPYC).", "rev-vdW-DF2 single point on a slab, with a search for lower electronic states, 3 runs (84 to 90 atoms): 16 to 303 s each on 16 vCPUs (AMD EPYC).", "r²SCAN+rVV10 single point on a slab, with a search for lower electronic states, 2 runs (84 to 90 atoms): 92 to 151 s each on 16 vCPUs (AMD EPYC).", "optB88-vdW single point on a slab, with a search for lower electronic states, 2 runs (84 to 90 atoms): 29 to 36 s each on 16 vCPUs (AMD EPYC).", "RPBE single point on a slab, with a search for lower electronic states, 2 runs (84 to 90 atoms): 41 to 61 s each on 16 vCPUs (AMD EPYC).", "rev-vdW-DF2 force constants of an adsorbate by finite differences in the DFT code (90 atoms): 506 s on 16 vCPUs (AMD EPYC)."]}